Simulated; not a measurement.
{"step": "Zr(N(CH3)2)* → Zr* + N(CH3)2*", "face": "D0₂₃-ZrAl₃(110)", "about": "Part of a network of reactions for the thermal atomic layer deposition of ZrAl3 on itself. The slab was cut from the crystal at rev-vdW-DF2's lattice (a = 4.007, c = 17.296 Å), and is 8.6 Å thick, with its lowest 57% of atoms held and Al outermost. In rev-vdW-DF2 it had the lowest surface energy of 26 endings of 5 low-index faces that aren't polar, each in its smallest cell, at chemical potentials midway between those of the film's equilibria with its two neighbouring solids. In rev-vdW-DF2's tests of this slab with Cl, CO and an adatom, a finer k-mesh than the energies' moved an energy of adsorption by up to 0.03 eV (1.9%), a wider cell (where the site was the same) by 0.01 eV (0.7%), and more held layers by 0.05 eV (3.6%), where the percentages are of those energies' mean size. The film is taken to be this form of the crystal, though it may grow in another, or be amorphous.", "method": "Plane-wave PAW DFT in our DFT code. rev-vdW-DF2 made the structures and vibrations, from starts that learned potentials proposed, and r²SCAN+rVV10, optB88-vdW and RPBE are single points on those structures. optB88-vdW is close kin to rev-vdW-DF2, so their agreement shows little, and RPBE has no dispersion, so it binds large fragments too weakly. A star marks what is adsorbed. Each fragment is alone in its cell on a clean face, where a film that grows is crowded and rough. Energies are electronic, with no zero-point energy unless they say so. The slab is Al66Zr18, with its lowest 48 atoms held, in a cell of 1.47 nm² by 25 Å, with a dipole correction. Its k-mesh is 2×2 shifted for structures and 3×3 shifted for energies, which are extrapolated from a Gaussian smearing of 0.2 eV. Each energy had a search for lower electronic states. rev-vdW-DF2's also tested for a magnet, and the other methods have spin only where it found one. Wavenumbers are with the slab held still, so by the reduced mass the stretch of a bond to one of its atoms is too low, by up to about half where that atom is much the lighter. Reactants and products are each at their lowest found, and apart, from runs that aren't among those timed here. Atoms count as bonded within 1.22 times the sum of their covalent radii plus 0.1 Å, and hollows of different stacking aren't told apart.", "search": "The learned potential PET-MAD began 18 scans and 40 guesses with the bonds half made, and refined the lowest, which it also tried at 24 other places. Another learned potential climbed from 32 copies of the lowest tops. DFT tried 2 of the lowest paths, and a lower one may exist. Moves between sites and conformers are taken to be faster than the step. One calculator jumped between all these structures, which is the likely cause of any warning on its trajectory's energy.", "known_errors": ["Against 15 barriers of small molecules on Ru, Rh, Ir and NiAl, derived from measurements (three are those of functionals that match molecular beams, one of them RPBE), the mean absolute error was 0.41 eV (46% of the mean size) in rev-vdW-DF2, 0.50 (55%) in r²SCAN+rVV10, 0.35 (39%) in optB88-vdW and 0.16 (18%) in RPBE. On average rev-vdW-DF2 put the 7 from the gas 0.56 eV (77%) too low, the 5 splittings on the surface 0.29 eV (31%) too low and the 3 recombinations 0.28 eV (22%) too high. In rev-vdW-DF2, 29 differences between them of over 0.2 eV (0.87 on average) were 58% off, and 86% had the right sign. So rev-vdW-DF2 missed our pass mark (0.2 eV and 25%, with differences under 50% off and 85% right in sign). RPBE met it. Trends between faces are barely tested. No measured case had a halogen, a precursor or a large ligand, or was on Mo or a silicide.", "In all 26 whole reactions that were checked against tabulated enthalpies (of metal halides, carbonyls and RuO₄), all four methods put the way from the gaseous precursor to the film too far uphill, by a mean 1.6 to 1.9 eV a molecule (47% to 57% of the mean size). Their spread doesn't show this error, and how it's shared among the steps is unknown.", "A random 162 steps were searched again on PET-MAD alone, about three times as hard and from another seed. In rev-vdW-DF2 its top was over 0.1 eV lower (about 14% of a typical barrier) in 24, and that much higher in 11. Only 10 of the lower ones were converged saddles that lead to the products, and those were at most 0.5 eV lower.", "As a test of the program alone, VASP made r²SCAN+rVV10 single points on the same structures for 1099 steps of smaller fragments without spin. Its barriers differed from our DFT code's by a mean 0.004 eV (0.6% of their mean size), and by at most 0.03."], "outcome": "The top is a saddle that was converged on DFT's forces, with a negative curvature along its mode. DFT relaxations from its two sides gave the structures before and after it. Those could stop at 0.05 eV/Å, so either may be a shelf and no true minimum. The Zr–C distance is already 3.13 Å in the minimum before this saddle, which is past what counts as a bond. ", "top_above_the_reactants_eV": {"rev-vdW-DF2": 0.97, "r²SCAN+rVV10": 1.06, "optB88-vdW": 0.96, "RPBE": 1.26, "range": "0.30 eV, 28% of their mean size (0.10 eV without RPBE)"}, "reaction_energy_eV": {"rev-vdW-DF2": -0.05, "r²SCAN+rVV10": -0.09, "optB88-vdW": -0.04, "RPBE": 0.25, "range": "0.34 eV, 316% of their mean size (0.05 eV without RPBE)", "signs": "differ, but only by RPBE's"}, "rates": {"about": "By transition-state theory, at kT/h over the highest in free energy of the top and the two sides, with no tunnelling, diffusion or count of equivalent paths. Where two fragments meet, a constant is per site, and is to be multiplied by both coverages. The adsorbate's atoms vibrate harmonically on a rigid slab, with imaginary modes and those under 50 cm⁻¹ raised to that, which understates the entropy of what is loosely bound.", "°C": [200, 300, 400], "forward": {"rev-vdW-DF2_zero_point_change_to_the_top_eV": -0.03, "rev-vdW-DF2_prefactor_over_the_top_at_300_°C_per_s": "7.9e+11", "log10_rate_constant_per_s": {"rev-vdW-DF2": [1.9, 3.6, 4.9], "r²SCAN+rVV10": [0.9, 2.8, 4.2], "optB88-vdW": [2.0, 3.7, 4.9], "RPBE": [-1.2, 1.1, 2.7], "range": [3.2, 2.6, 2.2], "range_without_RPBE": [1.1, 0.9, 0.7]}}, "backward": {"rev-vdW-DF2_zero_point_change_to_the_top_eV": -0.07, "rev-vdW-DF2_prefactor_over_the_top_at_300_°C_per_s": "1.9e+13", "log10_rate_constant_per_s": {"rev-vdW-DF2": [3.1, 4.9, 6.2], "r²SCAN+rVV10": [1.8, 3.8, 5.3], "optB88-vdW": [3.3, 5.1, 6.3], "RPBE": [3.3, 5.1, 6.3], "range": [1.5, 1.3, 1.0], "range_without_RPBE": [1.5, 1.3, 1.0]}}}, "in_rev-vdW-DF2": {"apart": {"Zr(N(CH3)2)*": "Zr to 5 Al", "Zr*": "Zr to 5 Al and 2 Zr", "N(CH3)2*": "N to 2 Al"}, "along_the_path": {"before": {"eV_against_the_top_on_the_structures_mesh": -0.21, "parting_Zr1–C7_Å": 3.13, "bonded": "Zr to 5 Al and 1 Zr; N to 2 Al"}, "top": {"eV_against_the_top_on_the_structures_mesh": 0.0, "parting_Zr1–C7_Å": 3.46, "bonded": "Zr to 5 Al and 1 Zr; N to 1 Al"}, "after": {"eV_against_the_top_on_the_structures_mesh": -0.04, "parting_Zr1–C7_Å": 3.64, "bonded": "Zr to 5 Al and 1 Zr; N to 1 Al"}}, "at_the_top": {"bonds_to_the_slab_Å": {"Zr1–Al(s)": [2.68, 2.8, 2.83, 2.84, 2.86], "Zr1–Zr(s)": [3.81], "N6–Al(s)": [1.88]}, "own_bonds_Å": {"C2–N6": 1.45, "N6–C7": 1.44, "C7–H8": 1.14}, "bader_charge_e": -0.21, "bader_charges_e": {"Zr1": 0.63, "C2": 0.33, "N6": -1.38, "C7": 0.35}, "work_function_eV": {"clean": 4.21, "with_it": 3.75}, "d_band_centre_of_the_bonded_atoms_when_clean_eV": 1.24, "largest_move_of_a_slab_atom_Å": 0.41, "wavenumbers_cm-1": "94i 71 91 105 118 152 176 211 231 250 283 484 933 1044 1050 1099 1147 1220 1351 1384 1398 1417 1418 1442 2472 2847 2880 2885 2975 2985", "structure_Å": "Zr1 0.00 0.00 1.14; C2 -0.03 4.77 2.51; H3 -0.92 4.17 2.81; H4 0.46 5.13 3.43; H5 -0.40 5.65 1.95; N6 0.88 3.99 1.69; C7 1.42 2.88 2.42; H8 0.63 2.09 2.63; H9 1.81 3.17 3.41; H10 2.23 2.38 1.86; Zr(s) 2.04 1.84 -1.50; Al(s) 0.00 -0.11 -1.53; Al(s) 0.53 -2.59 0.11; Al(s) 2.54 -0.58 0.10; Al(s) -0.54 2.43 -0.23; Al(s) -2.51 0.40 -0.17; Al(s) 1.44 4.50 -0.04"}}, "run_times": ["a search for a fragment's poses with the learned potential PET-MAD (94 atoms): 922 s on 16 vCPUs (Intel Xeon).", "a search for a step's saddles with the learned potential PET-MAD (94 atoms): 1,330 s on 16 vCPUs (Intel Xeon).", "rev-vdW-DF2 search for a saddle and its ends in our DFT code, with the learned potential PET-MAD choosing the steps, 4 runs (94 atoms): 587 to 756 s each on 16 vCPUs (AMD EPYC, Intel Xeon).", "rev-vdW-DF2 relaxation of a slab in our DFT code (84 atoms): 34 s on 16 vCPUs (Intel Xeon).", "rev-vdW-DF2 single point on a slab in our DFT code, with a search for lower electronic states, 3 runs (84 to 94 atoms): 63 to 464 s each on 16 vCPUs (AMD EPYC, Intel Xeon).", "r²SCAN+rVV10 single point on a slab in our DFT code, with a search for lower electronic states, 2 runs (84 to 94 atoms): 99 to 118 s each on 16 vCPUs (AMD EPYC).", "optB88-vdW single point on a slab in our DFT code, with a search for lower electronic states, 2 runs (84 to 94 atoms): 42 to 56 s each on 16 vCPUs (AMD EPYC).", "RPBE single point on a slab in our DFT code, with a search for lower electronic states, 2 runs (84 to 94 atoms): 31 to 80 s each on 16 vCPUs (AMD EPYC, Intel Xeon).", "searches for saddles and their ends with a learned potential, and not DFT (94 atoms): 30 s on one shared H100.", "rev-vdW-DF2 force constants of an adsorbate by finite differences in our DFT code, 2 runs (94 atoms): 538 to 645 s each on 16 vCPUs (Intel Xeon)."]}